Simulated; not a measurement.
{"formula": "Mg6ZnIn5", "space_group": "P2/m", "property": "optical response and colour of a metal", "method": {"name": "r²SCAN", "program": "dft", "known_error": "In our tests on 21 metals, its reflectance near 633 nm missed the measured one by 4 percentage points in the median, but by 19 to 28 in copper, TiN and AuAl₂, and in an earlier test by 38 in VN."}, "notes": ["The spectrum is that of independent particles, without local fields or spin–orbit coupling. The free electrons' damping isn't calculated, but taken as 0.1 eV. The transitions between bands are smeared by 0.1 eV, and their lifetimes, which would smooth peaks and dips, are left out.", "A reflectance is a flat surface's at normal incidence, and the colour is that of its mirror reflection in daylight. They and ε are means over polarisations. The film is free-standing and has that mean ε, and the sunlight is AM1.5G. The sphere is far smaller than the wavelength, and a value for a range is a mean over photon energy. The dip is the lowest clear local minimum from 390 to 750 nm, and its place is only rough.", "The lowest plasmon is taken as the first energy at which ε₁ rises through zero with an ε₂ under 2, or under 5 if that zero is sharp. The strongest peak of energy loss can lie far higher. Over 8 eV ε₁ often grazes zero, so the plasmon can be many eV wide, and another zero could have counted. Its energy hasn't been tested against measurement."], "structure": {"cell": {"a": 5.372, "b": 6.355, "c": 7.682, "beta": 92.36}, "sites": [["Mg", "2i", 0, 0.2445, 0], ["Mg", "4o", 0.3377, 0.2456, 0.6747], ["Zn", "1d", 0.5, 0, 0], ["In", "1e", 0.5, 0.5, 0], ["In", "2m", 0.1703, 0, 0.3289], ["In", "2n", 0.1668, 0.5, 0.3374]], "relaxed_in": "r²SCAN", "starting_structure": "a calculated one from the Alexandria database"}, "values": {"unscreened_plasma_energy_of_free_electrons_eV": 8.5, "least_unscreened_plasma_energy_over_polarisations_eV": 7.76, "polarisation_of_plasmon_and_onset": "in the direction in which the crystal conducts best", "lowest_plasmon_eV": 11.56, "interband_onset_eV": null, "reflectance_percent": {"450 nm": 83, "550 nm": 84, "633 nm": 79, "650 nm": 77}, "permittivity_at_633_nm": {"ε1": -26, "ε2": 36}, "dip_in_reflectance": {"wavelength_nm": 740, "reflectance_percent": 64}, "interband_ε2": {"0.5 eV": 35, "0.75 eV": 13, "1 eV": 13, "1.25 eV": 35, "1.5 eV": 20, "2 eV": 33, "3 eV": 6.2, "5 eV": 1.2}, "plasmonic_quality_−ε1/ε2_at_633_nm": 0.7, "colour_CIELAB": {"L*": 93, "a*": -2, "b*": 0, "C*": 2}, "sunlight_absorbed_by_an_opaque_piece_percent": 16, "daylight_through_a_10_nm_film_percent": 12, "width_of_hyperbolic_range_eV": 0.0, "absorption_of_a_small_sphere_in_water_um2_per_um3": {"400 to 700 nm": 5.5, "700 to 1350 nm": 3.0}, "mean_interband_ε2_from_800_to_2500_nm": 21}, "ground_state": {"method": "r²SCAN", "program": "dft", "energy_above_hull_meV_per_atom": 27, "magnetic_order": "none"}, "notes_on_the_results": {"notes": ["The DFT code found the electrons' ground state again for the spectrum, with its own PAW datasets, at the structure that an earlier build had relaxed. The spectrum's ε₁ includes, at each photon energy, the part from the empty bands above those that are summed, and from the atoms' cores where their datasets allow that.", "The free electrons' plasma energy is 8.50 eV (8.9 along b, 8.8 at 39° from a and 7.8 at 42° from c). The plasmon is given for light polarised in the direction in which the crystal conducts best. With the transitions between bands, the lowest plasmon lies at 11.56 eV, where that polarisation's ε₁ rises through zero and ε₂, with the free electrons' part, is 0.12.", "Up to 8 eV, the mean ε₂ of the transitions between bands has local peaks of 36 at 1.3 eV and 36 at 1.9 eV. For light polarised in the direction in which the crystal conducts best, the ε₂ of the transitions between bands is already over 1 at 0.3 eV, the lowest energy that is looked at, so no onset is given. A clear window, in which it stays under 1 just above the plasmon, is looked for only where the plasmon lies under 5 eV.", "At 633 nm, by axis, ε is −38 + 26i at 34° from c, −38 + 26i along b and −0.41 + 56i at 37° from a. Depending on the polarisation, the reflectance runs from 69 to 84%, a contrast of 15 points.", "Between 0.5 and 5 eV, a small sphere of it in water absorbs with its most prominent peak at 1.61 eV, where its cross-section for each volume is 11 μm² per μm³ and ε is −3.8 + 6.0i for the polarisation that absorbs most. By 5 eV that cross-section has risen further, to 100. The sphere's plasmon needs ε₁ near −3.5 and a small ε₂.", "From 1.65 eV to 1.95 eV, ε₁ is negative for one polarisation and positive for another. But to count as hyperbolic it has to be larger in size than ε₂ in both, and no such range is 0.05 eV wide. Within that stretch it comes nearest at 1.72 eV, where ε is −28 + 29i at 34° from c and 11 + 11i at 37° from a."]}, "run_times": {"this_property": ["r²SCAN single point with independent-particle optics (12 atoms, 240 k-points, 77 empty bands, k·p interpolation between 120 of the k-points): 2.7 min on 16 vCPUs (Intel Xeon)."]}}